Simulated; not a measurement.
{"formula": "ScZrZnIn", "space_group": "Pmmm", "property": "plasma frequency and Fermi velocity", "method": {"name": "r²SCAN", "program": "The DFT code and BoltzTraP2 26.3.1", "known_error": "In our tests on 28 metals, its plasma frequencies missed the measured ones by 13% in the median and were mostly too high, most of all in the magnets Fe and FeSn, at 1.7 and 2.6 times the measured."}, "notes": ["BoltzTraP2 interpolated the bands from 1452 irreducible k-points. The sums over the Fermi surface are at 300 K, without spin–orbit coupling. The plasma frequency is Drude's, unscreened. All electrons are taken to have one mean free path λ, which isn't calculated. Correlations that make electrons heavier are left out.", "These are the figures of the magnetic order that is given, and can change much with that order.", "The remaining notes are on the crystal's structure and ground state.", "r²SCAN can give a metal moments that are too large, or that the real one lacks, and can choose the wrong order."], "caution": "The crystal's structure or ground state is in some doubt; see the notes after the results.", "structure": {"cell": {"a": 4.19, "b": 4.405, "c": 4.411}, "sites": [["Sc", "1a", 0, 0, 0], ["Zr", "1g", 0, 0.5, 0.5], ["Zn", "1f", 0.5, 0.5, 0], ["In", "1d", 0.5, 0, 0.5]], "relaxed_in": "r²SCAN", "starting_structure": "a calculated one from the Alexandria database"}, "values": {"plasma_frequency_eV": 3.83, "rms_fermi_velocity_1e5_m_per_s": 5.19, "resistivity_times_mean_free_path_1e-16_ohm_m2": 18.2, "lowest_plasma_frequency_eV": 1.99, "highest_plasma_frequency_eV": 4.48, "resistivity_times_mean_free_path_along_best_axis_1e-16_ohm_m2": 13.4, "resistivity_times_mean_free_path_along_worst_axis_1e-16_ohm_m2": 56.5}, "ground_state": {"method": "r²SCAN", "program": "dft", "energy_above_hull_meV_per_atom": 48, "magnetic_order": "antiferromagnetic", "kind_of_order_is_decided_in_this_method": false}, "notes_on_the_results": {"notes": ["The plasma frequency is 4.48 eV along b, 4.46 along c and 1.99 along a, with a root mean square of 3.83. On their own k-mesh, these sums have 0.42 states per eV and atom at the Fermi level.", "The resistivity times λ is 13.4 × 10⁻¹⁶ Ω m² along c, 13.7 along b and 56.5 along a, with a harmonic mean of 18.2.", "The remaining notes are on the crystal's structure and ground state.", "The magnetic order is undecided, since the lowest states are too close to rank with confidence."]}, "run_times": {"this_property": ["r²SCAN single point with band energies, 8 runs (8 atoms, 1,320 k-points, spin-polarised): from 20 s (bands at 216 k-points) to 34 s (bands at 726 k-points) on 16 vCPUs (AMD EPYC), summing to 3.7 min.", "BoltzTraP2, band interpolation and Boltzmann transport, 4 runs (8 atoms, 12 bands): from 6 s (92 irreducible k-points) to 18 s (1,452 irreducible k-points) on 4 vCPUs (AMD EPYC), summing to 40 s.", "Together these used 62 vCPU-minutes."]}}